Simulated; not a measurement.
{"formula": "RaTl2Po2", "space_group": "R-3m", "property": "refractive index and optical absorption", "method": {"name": "r²SCAN+rVV10 by independent particles, moved to HSE06's gap, without excitons, local fields, phonons or spin–orbit coupling", "program": "dft", "known_error": "In our test on PbTe, whose gap spin–orbit coupling nearly closes, this method falsely made it a solar cell of 28% efficiency."}, "notes": ["If p, d or f levels of Tl and Po form a band edge, spin–orbit coupling mixes them, which can shrink the spread between polarisations.", "The onsets share the error of HSE06's gap. In our tests on 56 compounds of Tl, Pb or Bi, HSE06 without spin–orbit coupling missed the measured gap by 0.5 eV on average, and was usually too wide.", "Coordinates of k are in the reciprocal axes of the conventional cell.", "The remaining notes are on the crystal's structure and ground state.", "Nearly all the compounds of Po and Ra from which the hull is built are copies of like elements' compounds, so a missing competing phase is likelier than usual.", "Without spin–orbit coupling, the gap in r²SCAN+rVV10 of a compound of Pb, Bi or Po can be far wider than the real one, as it is in PbTe and Bi₂Te₃.", "With spin–orbit coupling a gap in r²SCAN+rVV10 is usually too narrow, so it needn't be nearer the real one than the gap without."], "caution": "Some of these results are doubtful; see the notes after them.", "values": {"refractive_index_at_long_wavelengths": 3.22, "electronic_permittivity": 10.4, "refractive_index_at_589_nm": 4.31, "refractive_index_at_589_nm_by_polarisation": {"across c": 4.52, "along c": 3.86}, "birefringence_at_long_wavelengths": 0.281, "birefringence_at_589_nm": 0.665, "abbe_number": null, "onset_of_direct_absorption_at_1_per_μm_eV": 2.01, "onset_above_band_gap_eV": 0.33, "onset_of_direct_absorption_at_10_per_μm_eV": 2.29, "direct_absorption_at_589_nm_per_μm": 3.1, "efficiency_of_an_ideal_solar_cell_0.5_μm_thick_by_direct_absorption_percent": 17.9}, "structure": {"cell": {"a": 5.021, "c": 28.35}, "sites": [["Ra", "3a", 0, 0, 0], ["Tl", "6c", 0, 0, 0.1981], ["Po", "6c", 0, 0, 0.4108]], "relaxed_in": "r²SCAN+rVV10", "starting_structure": "a guess, made by putting other elements into another crystal's structure, with its cell estimated from like compounds, by learned potentials and a fit to DFT's volumes"}, "ground_state": {"method": "r²SCAN+rVV10", "program": "dft", "energy_above_hull_meV_per_atom": 12, "magnetic_order": "none"}, "notes_on_the_results": {"notes": ["Spin–orbit coupling takes much of HSE06's least direct gap, so this spectrum, which lacks it, may be far from the real one.", "Every transition is moved up by 0.16 eV, which makes the least direct gap 1.99 eV, as in HSE06. The band gap in HSE06 is 1.68 eV, and without phonons nothing is absorbed between the two.", "The transition across r²SCAN+rVV10's least direct gap, at a point near k = (0, 0.15, 1.06), is allowed: its Kane energy 2|p|²/m is 1.79 eV, as a mean over polarisations (2.5 across c and 0.29 along c).", "Some polarisation reaches 1 per μm at 2.00 eV, and at 2.09 eV all of them do, a spread of 0.09 eV. By axis, it is first reached at 2.00 eV across c and 2.09 eV along c.", "Up to 9 eV, the mean ε₂, smoothed by 0.1 eV, has peaks of 25 at 3.2 eV and 3.2 at 7.4 eV.", "Light of 589 nm lies above the direct gap, so the index there is the real part of a complex one, which we haven't tested and which can change fast with the wavelength. The mean index rises by 0.9183 from 656 to 486 nm, for an Abbe number of 3.6, which doesn't count, since the crystal absorbs at or near those wavelengths.", "Sunlight (AM1.5G) offers 23.2 mA/cm² above the band gap of 1.68 eV, of which a film 500 nm thick on a mirror, with no reflection at its front, absorbs 14.3 by direct transitions. With only the radiative loss of a perfect absorber with that gap, a film's efficiency would be 17.9%. With so indirect a gap a real film also absorbs with a phonon's help, as silicon does, and could be far more efficient.", "Spin–orbit coupling, which is left out, narrows the least direct gap by 0.88 eV, and may move the onsets by as much. The absorption at 589 nm could then be much stronger. A solar cell's efficiency could be far from this one."]}, "run_times": {"this_property": ["HSE06 single point with band energies (5 atoms, 81 k-points, bands at 5 k-points): 45 s on 16 vCPUs (Intel Xeon).", "r²SCAN+rVV10 single point with independent-particle optics, 2 runs (5 atoms, 100 k-points): 24 s (1 k-point for the optics, 17 empty bands) and 8.6 min (40 empty bands, k·p interpolation between the k-points) on 4 vCPUs (Intel Xeon).", "Together these used 48 vCPU-minutes."]}}